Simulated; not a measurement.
{"formula": "Ba4Ru3O10", "space_group": "Cmce", "property": "relaxed structure and ground state", "method": {"name": "r²SCAN+D3", "program": "dft", "in_general": "The crystal is relaxed with density functional theory in a plane-wave PAW code, using r²SCAN+D3, with spin. That is r²SCAN, a meta-GGA functional, with the D3(BJ) correction for dispersion forces. DFT starts from a learned potential's guess (PET-MAD or PET-OMat) where that lies near the starting structure, and from the starting structure too where the guess goes far. A few collinear magnetic orders are tried wherever a moment survives, and the relaxation keeps the starting symmetry unless such an order lowers it. All this is at 0 K, for perfectly ordered crystals, without zero-point energy, spin–orbit coupling or a Hubbard U. D3 adds an attraction between pairs of atoms, whose strength goes by their elements and their numbers of neighbours. It is used with Becke–Johnson damping and without its three-body term. D4 has one, but its pair terms differ too, since they depend on charges and have other fitted numbers. In the binding between layers, chains or molecules, that difference outweighed the triples in about half of 38 crystals that we compared. For some elements the pairs' strength can change abruptly with the number of neighbours, which put steps of up to 75 meV per atom in the energies of their measured crystals as we scaled the cells. Such steps turned up with Cr, Mn, Fe, Co, Ni, Ge, Mo, Tc, Ru, Pd, In, Sn, W, Re, Tl and Pb, though seldom with some of them."}, "notes": ["The dispersion term of r²SCAN+D3 can change abruptly with an atom's number of neighbours. As we scaled measured crystals' cells, this put steps of up to 7 meV per atom in the energies of some with Ru. We didn't check this crystal or its elements' references for such a step. One could make its cell and energy wrong."], "values": {"volume_Å3_per_atom": 14.62, "density_g_per_cm3": 6.77, "formation_energy_eV_per_atom": -2.197, "band_gap_eV": 0.44, "least_direct_gap_eV": 0.47, "magnetic_order": "antiferromagnetic", "net_spin_moment_μB_per_formula_unit": 0.0, "largest_atomic_spin_moment_μB": 1.07}, "structure": {"cell": {"a": 5.758, "b": 13.23, "c": 13.047}, "sites": [["Ba", "8f", 0, 0.0353, 0.3621], ["Ba", "8f", 0, 0.2381, 0.1116], ["Ru", "4a", 0, 0, 0], ["Ru", "8f", 0, 0.1243, 0.851], ["O", "8e", 0.25, 0.3774, 0.25], ["O", "8f", 0, 0.0338, 0.1537], ["O", "8f", 0, 0.2314, 0.3533], ["O", "16g", 0.2302, 0.1119, 0.9643]], "relaxed_in": "r²SCAN+D3", "starting_structure": "a calculated one from the Materials Project", "before_relaxation": {"space_group": "Cmce", "cell": {"a": 5.823, "b": 13.325, "c": 13.107}, "sites": [["Ba", "8f", 0, 0.0352, 0.3616], ["Ba", "8f", 0, 0.2403, 0.1118], ["Ru", "4a", 0, 0, 0], ["Ru", "8f", 0, 0.1233, 0.8515], ["O", "8e", 0.25, 0.3796, 0.25], ["O", "8f", 0, 0.034, 0.1518], ["O", "8f", 0, 0.2334, 0.353], ["O", "16g", 0.2308, 0.1099, 0.9651]]}}, "notes_on_the_results": {"notes": ["Relaxed Ba₄Ru₃O₁₀: space group Cmce, 34 atoms in the primitive cell, 14.62 Å³ per atom, 6.77 g/cm³", "Neighbours: Ba1 has 10 O at 2.60 to 2.93 Å. Ba2 has 10 O at 2.71 to 3.15 Å [1 more O at 3.39 Å]. Ru1 has 6 O (4 at 2.04 and 2 at 2.06 Å) and 2 Ru at 2.55 Å [RuO₆ octahedron, angles 81 to 99°]. Ru2 has 6 O at 1.91 to 2.09 Å and 1 Ru at 2.55 Å [RuO₆ octahedron, angles 83 to 95°]. O1 has 2 Ru at 1.95 Å (179° apart) and 4 Ba (2 at 2.93 and 2 at 2.95 Å). O2 and O4 have 2 Ru at 1.99 to 2.09 Å (76 to 78° apart) and 4 Ba at 2.71 to 2.93 Å. O3 has 1 Ru at 1.91 Å and 4 Ba (1 at 2.60, 2 at 2.92 and 1 at 3.15 Å). The shortest Ba–Ru distance is 3.43 Å and Ba–Ba 3.72 Å.", "Formation energy: −2.197 eV per atom, from bcc Ba (space group Im-3m), hcp Ru (space group P6_3/mmc) and O₂ molecules.", "Magnetism: antiferromagnetic, with no net moment. Spins are opposed in all of the Ru2–Ru2 pairs at 3.90 Å and in all at 5.09 Å. The spins form alternating (001) layers, 2.6 to 3.9 Å apart. The pairs that O bridges at over 140° are Ru–O–Ru at 3.90 Å (179°), all opposed. The moments within atomic spheres, whose radii are about 0.4 of each atom's shortest bond and so grow with it, are Ru2 ±1.07, O2 ±0.05, O3 ±0.15, O4 ±0.07 μB.", "This is the lowest state found from 13 collinear starts. On the structure relaxed from parallel spins, rougher runs with fewer k-points give the states these energies in meV per magnetic atom, by the share of Ru2–Ru2 pairs that are opposed: this order (all at 3.92 Å, all at 5.07 Å and all at 5.86 Å), −14.2; none at 3.92 Å, all at 5.07 Å and all at 5.86 Å, −12.4; none at 3.92 Å, all at 5.07 Å and none at 5.86 Å, −10.7; none at 3.92 Å, none at 5.07 Å and all at 5.86 Å, −1.0; parallel, 0. With each relaxed and with the full k-points, this state lies 25 meV per magnetic atom below parallel spins. The list leaves out further states, from +24 up. In the list, the state at 0 is a metal. The atoms that count as magnetic here are 2/3 of the Ru.", "Band gap (r²SCAN+D3): 0.44 eV, indirect, from the zone-boundary point k = (0, 1, 0) to a point near k = (0.4, 0, 0). The least direct gap is 0.47 eV, at a point near k = (0.42, 0, 0). Here k is in the reciprocal axes of the conventional cell."]}, "run_times": {"this_calculation": ["The learned potential PET-MAD, first guess at the structure, which DFT may not use (34 atoms): 12 s on 4 vCPUs (AMD EPYC).", "r²SCAN+D3 single point, 16 runs (spin-polarised): from 12 s (34 atoms, 48 k-points, light settings) to 3.2 min (68 atoms, 54 k-points, light settings) on 16 vCPUs, summing to 12 min.", "r²SCAN+D3 single point (34 atoms, 48 k-points, light settings): 37 s on 4 vCPUs (Intel Xeon).", "r²SCAN+D3 relaxation, 3 runs (34 atoms): from 26 s (80 k-points, 9 steps) to 2.5 min (80 k-points, spin-polarised, 8 steps) on 16 vCPUs, summing to 3.8 min.", "r²SCAN+D3 single point with band energies, 2 runs (34 atoms, 80 k-points, spin-polarised): 73 s (bands at 72 k-points) and 1.8 min (bands at 17 k-points) on 16 vCPUs.", "s-dftd3, D3 dispersion energies at several volumes (34 atoms): 1 s on 4 vCPUs (AMD EPYC).", "Together these used 5.1 vCPU-hours."]}}